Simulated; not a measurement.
{"formula": "Y3IrPt2In2Sn", "space_group": "Amm2", "property": "Mössbauer parameters", "of": {"nucleus": "193Ir"}, "method": {"name": "r²SCAN", "program": "dft", "known_error": "These runs use's own PAW data, which differ from the ground state's."}, "notes": ["Spin–orbit coupling is left out, which can move the gradients at and beside Ir, Pt, In and Sn. In our tests it moved some heavy elements' by next to nothing, and Bi's in Bi₂Se₃ by over half.", "The line was fitted to shifts from −2.26 to +0.26 mm/s, so one outside that range may be further off."], "structure": {"cell": {"a": 3.865, "b": 13.209, "c": 7.585}, "sites": [["Y", "2a", 0, 0, 0], ["Y", "4d", 0, 0.2023, 0.3951], ["Ir", "2a", 0, 0, 0.5904], ["Pt", "4e", 0.5, 0.1661, 0.0991], ["In", "4e", 0.5, 0.1291, 0.7265], ["Sn", "2b", 0.5, 0, 0.3405]], "relaxed_in": "r²SCAN", "starting_structure": "a calculated one from the Open Quantum Materials Database"}, "values": {"sites": {"Ir": {"isomer_shift_mm_per_s": 0.28, "quadrupole_splitting_mm_per_s": 2.77, "Vzz_1e21_V_per_m2": 17.9, "asymmetry": 0.03, "Vzz_axis": "along a"}}}, "ground_state": {"method": "r²SCAN", "program": "dft", "energy_above_hull_meV_per_atom": 1, "magnetic_order": "none"}, "notes_on_the_results": {"notes": ["The parameters are for atoms at rest. Velocities are for the γ ray of 73 keV. The splitting has the sign of eQVzz, for the ground level's tabulated quadrupole moment Q of +751 mb (Stone, IAEA, INDC(NDS)-0833, 2021).", "By Löwdin's projections in the DFT code, Ir's d orbitals hold 8.20 electrons, and dxy + dx²−y² − (dxz + dyz)/2 − dz² is +0.07, with z along the axis of Vzz. These counts move charge from anions to cations, so they compare only between sites with like neighbours, and to about 0.03 electron. A positive imbalance makes Vzz more positive, but uneven p orbitals, which aren't counted, often outweigh it.", "The isomer shift is against Ir metal, from the density at the nucleus by a straight line that is fitted to the measured shifts of 7 sites. So few sites make the known error itself unsure, and five of them are complex ions, which we calculated in salts of our own choice."]}, "run_times": {"this_property": ["r²SCAN single point with electric field gradients (9 atoms, 2,048 k-points): 5.8 min on 4 vCPUs (Intel Xeon).", "r²SCAN single point with electric field gradients on a coarser k-mesh as a check (9 atoms, 1,040 k-points): 1.8 min on 4 vCPUs (Intel Xeon).", "r²SCAN single point (9 atoms, 480 k-points): 54 s on 4 vCPUs (AMD EPYC).", "Together these used 34 vCPU-minutes."]}}